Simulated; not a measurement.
{"formula": "Na2Fe(CO3)(PO4)", "space_group": "P2_1/m", "property": "electric field gradients and quadrupole couplings", "method": {"name": "r²SCAN+U (U = 2.5 eV on Fe)", "program": "dft", "known_error": "In our tests on 74 crystals, none a known magnet or with a U, 83 quadrupole couplings lay typically 10% from the measured ones, but small ones can be far off, and in four salts with nearly degenerate d orbitals Fe's Mössbauer splittings were mostly 1.6 to 3 times too large."}, "notes": ["The gradients are for atoms at rest. Vzz is the tensor's principal value of largest size. A coupling is the size of eQVzz/h, for the isotope's tabulated quadrupole moment Q (Stone, IAEA, INDC(NDS)-0833, 2021). A site's number counts its element's sites in the structure's order.", "The gradients are those of the magnetic state, whose order, uneven filling of the orbitals or slight distortion can give a site a gradient or an asymmetry that the structure's symmetry forbids. Where it makes a site's atoms differ, the largest is given. An NQR line leaves out the hyperfine field of that order, which would split it.", "The remaining notes are on the crystal's structure and ground state.", "In our tests on oxides, the gap in r²SCAN with a U missed measured ones by 0.5 eV on average, and was about as often too wide as too narrow.", "r²SCAN+U can choose the wrong magnetic order, or give one to a crystal that really has none."], "caution": "Some of these results are doubtful; see the notes after them.", "values": {"sites": {"Na": {"Vzz_1e21_V_per_m2": 0.98, "asymmetry": 0.99, "isotope": "23Na", "quadrupole_coupling_size_MHz": 2.46, "highest_NQR_line_MHz": 1.42}, "Fe": {"Vzz_1e21_V_per_m2": -0.95, "asymmetry": 0.68}, "C": {"Vzz_1e21_V_per_m2": 3.0, "asymmetry": 0.36}, "P": {"Vzz_1e21_V_per_m2": -1.35, "asymmetry": 0.29}, "O1": {"Vzz_1e21_V_per_m2": 10.8, "asymmetry": 0.34, "isotope": "17O", "quadrupole_coupling_size_MHz": 6.69, "highest_NQR_line_MHz": 1.96}, "O2": {"Vzz_1e21_V_per_m2": -12.5, "asymmetry": 0.79, "isotope": "17O", "quadrupole_coupling_size_MHz": 7.76, "highest_NQR_line_MHz": 2.13}, "O3": {"Vzz_1e21_V_per_m2": 9.02, "asymmetry": 0.48, "isotope": "17O", "quadrupole_coupling_size_MHz": 5.59, "highest_NQR_line_MHz": 1.61}, "O4": {"Vzz_1e21_V_per_m2": 11.1, "asymmetry": 0.14, "isotope": "17O", "quadrupole_coupling_size_MHz": 6.86, "highest_NQR_line_MHz": 2.05}, "O5": {"Vzz_1e21_V_per_m2": 9.07, "asymmetry": 0.38, "isotope": "17O", "quadrupole_coupling_size_MHz": 5.62, "highest_NQR_line_MHz": 1.64}, "O6": {"Vzz_1e21_V_per_m2": 9.48, "asymmetry": 0.23, "isotope": "17O", "quadrupole_coupling_size_MHz": 5.87, "highest_NQR_line_MHz": 1.74}}}, "structure": {"cell": {"a": 5.176, "b": 6.514, "c": 8.914, "beta": 91.1}, "sites": [["Na", "4f", 0.2362, 0.0049, 0.2741], ["Fe", "2e", 0.213, 0.25, 0.8585], ["C", "2e", 0.2745, 0.25, 0.5813], ["P", "2e", 0.7162, 0.25, 0.0732], ["O", "2e", 0.0466, 0.25, 0.6392], ["O", "2e", 0.3163, 0.25, 0.4445], ["O", "2e", 0.4168, 0.25, 0.0502], ["O", "2e", 0.4612, 0.25, 0.6833], ["O", "2e", 0.8412, 0.25, 0.9173], ["O", "4f", 0.2001, 0.5587, 0.8388]], "relaxed_in": "r²SCAN+U (U = 2.5 eV on Fe)", "starting_structure": "a calculated one from the Materials Project"}, "ground_state": {"method": "r²SCAN+U", "program": "dft", "energy_above_hull_meV_per_atom": 3, "magnetic_order": "antiferromagnetic"}, "notes_on_the_results": {"notes": ["Where the asymmetry is near 1, Vzz's sign and axis say little."]}, "run_times": {"this_property": ["r²SCAN+U single point with electric field gradients (48 atoms, 60 k-points, spin-polarised): 41 s on 16 vCPUs (AMD EPYC)."]}}